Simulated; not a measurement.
{"series": "The cleavage of fcc crystals on (3 1 1)", "what_changes": "the crystal", "about": "These values are gathered from the members' own records, and the series may have further members that aren't given here. A pair of members is compared in the methods that have both. The methods disagree on it if two put it in opposite orders, each by more than any stated margin, and it's otherwise too close to tell if one is within that margin. Signs are counted likewise. A percentage is null where the mean size is within the margin. Agreement between methods doesn't show that they're right.", "quantities": [{"quantity": "the lowest relaxed work of separation, in J/m²", "methods_and_checks": ["The work of separation is the energy to part the crystal at a cut, per unit area, and so is the sum of the two new faces' energies. The rigid one moves the two sides apart with no atom relaxed, and the traction is its slope with the opening. r²SCAN relaxed a member in VASP 6.6.1 (a patched build), and any other functional is a single point on its structures, strained to its own lattice but for HSE06 and r²SCAN+rVV10. The main method missed its check against published measurements, most of them taken from abstracts or at second hand: Griffith's toughness was off by 64% (1.3 MPa√m) at the median of 12 measured planes of metallic crystals, and too low in 9, as plastic flow adds to the real one, and the order was right in 60% of the pairs whose measurements differ by over 30%. The plane of lowest toughness was one that is seen to cleave most readily in 36 of 47 crystals."], "members": [{"member": "Al", "r2SCAN": 2.26, "PBEsol": 2.29, "RPBE": 1.797, "r2SCAN+rVV10": 2.58}, {"member": "Cu", "r2SCAN": 3.7, "PBEsol": 3.87, "RPBE": 2.64, "r2SCAN+rVV10": 4.3}, {"member": "Ru", "note": "From either of two starts, a single point for PBEsol's value kept under half the moments of the state that it repeats, so it may be another magnetic state's. From either of two starts, a single point for RPBE's value kept under half the moments of the state that it repeats, so it may be another magnetic state's. r²SCAN gave the host's atoms at the faces moments of up to 0.87 μB, though the crystal isn't a magnet. It tends to overstate metals' magnetism.", "r2SCAN": 6.39, "PBEsol": 6.86, "RPBE": 5.44, "r2SCAN+rVV10": 7.21}, {"member": "Rh", "note": "From either of two starts, a single point for PBEsol's value kept under half the moments of the state that it repeats, so it may be another magnetic state's. From either of two starts, a single point for RPBE's value kept under half the moments of the state that it repeats, so it may be another magnetic state's. r²SCAN gave the host's atoms at the faces moments of up to 0.7 μB, though the crystal isn't a magnet. It tends to overstate metals' magnetism.", "r2SCAN": 5.36, "PBEsol": 5.82, "RPBE": 4.36, "r2SCAN+rVV10": 6.17}, {"member": "Ir", "r2SCAN": 6.27, "PBEsol": 6.66, "RPBE": 5.24, "r2SCAN+rVV10": 7.16}, {"member": "Pt", "note": "r²SCAN gives the unstrained Pt moments of up to 0.41 μB, which lower it by 3 meV an atom. It isn't a ferromagnet, so that was taken as the functional's error, and its own atoms were given no moments.", "r2SCAN": 3.9, "PBEsol": 4.33, "RPBE": 3.02, "r2SCAN+rVV10": 4.74}], "agreement": {"margin": 0.03, "all methods": {"on_each_member's_sign": {"agree": 6, "disagree": 0}, "on_each_pair's_order": {"agree": 15, "disagree": 0}}, "PBEsol against r2SCAN": {"on_each_member's_sign": {"agree": 6, "disagree": 0}, "on_each_pair's_order": {"agree": 15, "disagree": 0}, "mean_difference": 0.325, "mean_absolute_difference_as_percent_of_the_mean_size": 7.0, "mean_absolute_difference_in_changes_between_members_as_percent_of_their_mean_size": 10.4}, "RPBE against r2SCAN": {"on_each_member's_sign": {"agree": 6, "disagree": 0}, "on_each_pair's_order": {"agree": 15, "disagree": 0}, "mean_difference": -0.897, "mean_absolute_difference_as_percent_of_the_mean_size": 19.3, "mean_absolute_difference_in_changes_between_members_as_percent_of_their_mean_size": 11.7}, "r2SCAN+rVV10 against r2SCAN": {"on_each_member's_sign": {"agree": 6, "disagree": 0}, "on_each_pair's_order": {"agree": 15, "disagree": 0}, "mean_difference": 0.713, "mean_absolute_difference_as_percent_of_the_mean_size": 15.4, "mean_absolute_difference_in_changes_between_members_as_percent_of_their_mean_size": 12.0}}}, {"quantity": "the rigid work of separation, in J/m²", "methods_and_checks": ["The work of separation is the energy to part the crystal at a cut, per unit area, and so is the sum of the two new faces' energies. The rigid one moves the two sides apart with no atom relaxed, and the traction is its slope with the opening. r²SCAN relaxed a member in VASP 6.6.1 (a patched build), and any other functional is a single point on its structures, strained to its own lattice but for HSE06 and r²SCAN+rVV10. The main method missed its check against published measurements, most of them taken from abstracts or at second hand: Griffith's toughness was off by 64% (1.3 MPa√m) at the median of 12 measured planes of metallic crystals, and too low in 9, as plastic flow adds to the real one, and the order was right in 60% of the pairs whose measurements differ by over 30%. The plane of lowest toughness was one that is seen to cleave most readily in 36 of 47 crystals."], "members": [{"member": "Al", "r2SCAN": 2.3, "PBEsol": 2.34, "RPBE": 1.842, "r2SCAN+rVV10": 2.62}, {"member": "Cu", "r2SCAN": 3.81, "PBEsol": 3.98, "RPBE": 2.72, "r2SCAN+rVV10": 4.42}, {"member": "Ru", "note": "From either of two starts, a single point for PBEsol's value kept under half the moments of the state that it repeats, so it may be another magnetic state's. From either of two starts, a single point for RPBE's value kept under half the moments of the state that it repeats, so it may be another magnetic state's. r²SCAN gave the host's atoms at the faces moments of up to 0.87 μB, though the crystal isn't a magnet. It tends to overstate metals' magnetism.", "r2SCAN": 6.73, "PBEsol": 7.24, "RPBE": 5.77, "r2SCAN+rVV10": 7.58}, {"member": "Rh", "note": "From either of two starts, a single point for PBEsol's value kept under half the moments of the state that it repeats, so it may be another magnetic state's. From either of two starts, a single point for RPBE's value kept under half the moments of the state that it repeats, so it may be another magnetic state's. r²SCAN gave the host's atoms at the faces moments of up to 0.7 μB, though the crystal isn't a magnet. It tends to overstate metals' magnetism.", "r2SCAN": 5.57, "PBEsol": 6.05, "RPBE": 4.54, "r2SCAN+rVV10": 6.4}, {"member": "Ir", "r2SCAN": 6.75, "PBEsol": 7.1, "RPBE": 5.64, "r2SCAN+rVV10": 7.66}, {"member": "Pt", "note": "r²SCAN gives the unstrained Pt moments of up to 0.41 μB, which lower it by 3 meV an atom. It isn't a ferromagnet, so that was taken as the functional's error, and its own atoms were given no moments.", "r2SCAN": 4.36, "PBEsol": 4.76, "RPBE": 3.39, "r2SCAN+rVV10": 5.2}], "agreement": {"margin": 0.03, "all methods": {"on_each_member's_sign": {"agree": 6, "disagree": 0}, "on_each_pair's_order": {"agree": 14, "disagree": 1}}, "PBEsol against r2SCAN": {"on_each_member's_sign": {"agree": 6, "disagree": 0}, "on_each_pair's_order": {"agree": 14, "disagree": 0, "too_close_to_tell": 1}, "mean_difference": 0.325, "mean_absolute_difference_as_percent_of_the_mean_size": 6.6, "mean_absolute_difference_in_changes_between_members_as_percent_of_their_mean_size": 10.3}, "RPBE against r2SCAN": {"on_each_member's_sign": {"agree": 6, "disagree": 0}, "on_each_pair's_order": {"agree": 14, "disagree": 0, "too_close_to_tell": 1}, "mean_difference": -0.936, "mean_absolute_difference_as_percent_of_the_mean_size": 19.0, "mean_absolute_difference_in_changes_between_members_as_percent_of_their_mean_size": 11.5}, "r2SCAN+rVV10 against r2SCAN": {"on_each_member's_sign": {"agree": 6, "disagree": 0}, "on_each_pair's_order": {"agree": 14, "disagree": 0, "too_close_to_tell": 1}, "mean_difference": 0.727, "mean_absolute_difference_as_percent_of_the_mean_size": 14.8, "mean_absolute_difference_in_changes_between_members_as_percent_of_their_mean_size": 11.4}}}, {"quantity": "the peak of the rigid traction, in GPa", "methods_and_checks": ["The work of separation is the energy to part the crystal at a cut, per unit area, and so is the sum of the two new faces' energies. The rigid one moves the two sides apart with no atom relaxed, and the traction is its slope with the opening. r²SCAN relaxed a member in VASP 6.6.1 (a patched build), and any other functional is a single point on its structures, strained to its own lattice but for HSE06 and r²SCAN+rVV10. The main method missed its check against published measurements, most of them taken from abstracts or at second hand: Griffith's toughness was off by 64% (1.3 MPa√m) at the median of 12 measured planes of metallic crystals, and too low in 9, as plastic flow adds to the real one, and the order was right in 60% of the pairs whose measurements differ by over 30%. The plane of lowest toughness was one that is seen to cleave most readily in 36 of 47 crystals."], "members": [{"member": "Al", "r2SCAN": 14.8, "PBEsol": 13.0, "RPBE": 11.5, "r2SCAN+rVV10": 15.2}, {"member": "Cu", "r2SCAN": 22.8, "PBEsol": 24.4, "RPBE": 17.7, "r2SCAN+rVV10": 24.5}, {"member": "Ru", "note": "From either of two starts, a single point for PBEsol's value kept under half the moments of the state that it repeats, so it may be another magnetic state's. From either of two starts, a single point for RPBE's value kept under half the moments of the state that it repeats, so it may be another magnetic state's. r²SCAN gave the host's atoms at the faces moments of up to 0.87 μB, though the crystal isn't a magnet. It tends to overstate metals' magnetism.", "r2SCAN": 39.8, "PBEsol": 42.6, "RPBE": 35.1, "r2SCAN+rVV10": 42.2}, {"member": "Rh", "note": "From either of two starts, a single point for PBEsol's value kept under half the moments of the state that it repeats, so it may be another magnetic state's. From either of two starts, a single point for RPBE's value kept under half the moments of the state that it repeats, so it may be another magnetic state's. r²SCAN gave the host's atoms at the faces moments of up to 0.7 μB, though the crystal isn't a magnet. It tends to overstate metals' magnetism.", "r2SCAN": 33.2, "PBEsol": 36.3, "RPBE": 28.5, "r2SCAN+rVV10": 35.7}, {"member": "Ir", "r2SCAN": 41.5, "PBEsol": 43.7, "RPBE": 36.5, "r2SCAN+rVV10": 44.1}, {"member": "Pt", "note": "r²SCAN gives the unstrained Pt moments of up to 0.41 μB, which lower it by 3 meV an atom. It isn't a ferromagnet, so that was taken as the functional's error, and its own atoms were given no moments.", "r2SCAN": 27.3, "PBEsol": 30.4, "RPBE": 23.4, "r2SCAN+rVV10": 29.8}], "agreement": {"margin": 0.3, "all methods": {"on_each_member's_sign": {"agree": 6, "disagree": 0}, "on_each_pair's_order": {"agree": 15, "disagree": 0}}, "PBEsol against r2SCAN": {"on_each_member's_sign": {"agree": 6, "disagree": 0}, "on_each_pair's_order": {"agree": 15, "disagree": 0}, "mean_difference": 1.83, "mean_absolute_difference_as_percent_of_the_mean_size": 8.1, "mean_absolute_difference_in_changes_between_members_as_percent_of_their_mean_size": 15.5}, "RPBE against r2SCAN": {"on_each_member's_sign": {"agree": 6, "disagree": 0}, "on_each_pair's_order": {"agree": 15, "disagree": 0}, "mean_difference": -4.45, "mean_absolute_difference_as_percent_of_the_mean_size": 14.9, "mean_absolute_difference_in_changes_between_members_as_percent_of_their_mean_size": 6.5}, "r2SCAN+rVV10 against r2SCAN": {"on_each_member's_sign": {"agree": 6, "disagree": 0}, "on_each_pair's_order": {"agree": 15, "disagree": 0}, "mean_difference": 2.02, "mean_absolute_difference_as_percent_of_the_mean_size": 6.7, "mean_absolute_difference_in_changes_between_members_as_percent_of_their_mean_size": 7.1}}}, {"quantity": "Griffith's toughness at its least, in MPa√m", "methods_and_checks": ["The work of separation is the energy to part the crystal at a cut, per unit area, and so is the sum of the two new faces' energies. The rigid one moves the two sides apart with no atom relaxed, and the traction is its slope with the opening. r²SCAN relaxed a member in VASP 6.6.1 (a patched build), and any other functional is a single point on its structures, strained to its own lattice but for HSE06 and r²SCAN+rVV10. The main method missed its check against published measurements, most of them taken from abstracts or at second hand: Griffith's toughness was off by 64% (1.3 MPa√m) at the median of 12 measured planes of metallic crystals, and too low in 9, as plastic flow adds to the real one, and the order was right in 60% of the pairs whose measurements differ by over 30%. The plane of lowest toughness was one that is seen to cleave most readily in 36 of 47 crystals."], "members": [{"member": "Al", "r2SCAN": 0.53}, {"member": "Cu", "r2SCAN": 0.78}, {"member": "Ru", "note": "From either of two starts, a single point for PBEsol's value kept under half the moments of the state that it repeats, so it may be another magnetic state's. From either of two starts, a single point for RPBE's value kept under half the moments of the state that it repeats, so it may be another magnetic state's. r²SCAN gave the host's atoms at the faces moments of up to 0.87 μB, though the crystal isn't a magnet. It tends to overstate metals' magnetism.", "r2SCAN": 1.79}, {"member": "Rh", "note": "From either of two starts, a single point for PBEsol's value kept under half the moments of the state that it repeats, so it may be another magnetic state's. From either of two starts, a single point for RPBE's value kept under half the moments of the state that it repeats, so it may be another magnetic state's. r²SCAN gave the host's atoms at the faces moments of up to 0.7 μB, though the crystal isn't a magnet. It tends to overstate metals' magnetism.", "r2SCAN": 1.53}, {"member": "Ir", "r2SCAN": 1.97}, {"member": "Pt", "note": "r²SCAN gives the unstrained Pt moments of up to 0.41 μB, which lower it by 3 meV an atom. It isn't a ferromagnet, so that was taken as the functional's error, and its own atoms were given no moments.", "r2SCAN": 0.79}]}]}